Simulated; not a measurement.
{"formula": "Ti4VCo3", "space_group": "Pmmm", "property": "Bader charges", "method": {"name": "r²SCAN, with Bader's analysis of the density", "program": "our DFT code", "known_error": "In our tests on over 100 crystals, our DFT code's and VASP's mean charges of an element differed by 0.01 e in the median, and by about 0.3 e at most, in perchlorates, where our DFT code's match a calculation with all the electrons."}, "notes": ["Sites are numbered by element in the order of the structure's list, and are given only where an element's atoms differ by 0.05 e or more.", "A Bader charge is not an oxidation state: in a salt it's usually smaller, and in an alloy it also counts how the atoms share the space.", "Our own script averages the atoms' charges, and gives any maximum of the density on a bond between two like atoms of a non-metal or metalloid to those atoms.", "Electrons between the atoms, as in an electride, count as an atom's unless the density has a maximum there.", "The remaining notes are on the crystal's structure and ground state.", "r²SCAN puts the magnetic metals Cr, Fe and Co too low in energy beside many of their compounds, so one that has been made can seem unstable, most of all where that element is among its competing phases.", "r²SCAN can give a metal moments that are too large, or that the real one lacks, and can choose the wrong order."], "structure": {"cell": {"a": 3.042, "b": 4.26, "c": 8.568}, "sites": [["Ti", "1a", 0, 0, 0], ["Ti", "1c", 0, 0, 0.5], ["Ti", "2r", 0, 0.5, 0.2583], ["V", "1f", 0.5, 0.5, 0], ["Co", "1h", 0.5, 0.5, 0.5], ["Co", "2s", 0.5, 0, 0.2521]], "relaxed_in": "r²SCAN", "starting_structure": "a calculated one from the Alexandria database"}, "values": {"mean_charges_e": {"Ti": 1.16, "V": -0.37, "Co": -1.43}, "charges_of_unlike_sites_e": {"Ti1": 0.97, "Ti2": 1.32, "Ti3": 1.18, "Co1": -1.3, "Co2": -1.49}, "mean_basin_volumes_Å3": {"Ti": 10.6, "V": 15.6, "Co": 17.7}}, "ground_state": {"method": "r²SCAN", "program": "our DFT code", "energy_above_hull_meV_per_atom": 32, "magnetic_order": "ferrimagnetic"}, "run_times": {"this_property": ["Our DFT code, r²SCAN single point with Bader charges (8 atoms, 800 k-points, spin-polarised): 36 s on 16 vCPUs (AMD EPYC)."]}}